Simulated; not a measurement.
{"formula": "Y8Pt3Se4S", "space_group": "R-3m", "property": "band gap", "method": {"name": "HSE06, without phonons or spin–orbit coupling", "program": "dft", "known_error": "In our tests HSE06 closed several narrow gaps, of up to 0.3 eV, and an optical one of 0.75 eV. A zero can also be false where the real crystal has a lower symmetry."}, "notes": ["The calculation keeps the crystal's symmetry, so it could miss a gap that needs orbitals or charges to order, or atoms to pair."], "values": {"band_gap_eV": 0.0, "band_gap_with_spin_orbit_eV": null}, "structure": {"cell": {"a": 8.055, "c": 20.695}, "sites": [["Y", "6c", 0, 0, 0.2428], ["Y", "18h", 0.164, 0.836, 0.0887], ["Pt", "9d", 0.5, 0, 0.5], ["Se", "3a", 0, 0, 0], ["Se", "9e", 0.5, 0, 0], ["S", "3b", 0, 0, 0.5]], "relaxed_in": "r²SCAN", "starting_structure": "a calculated one from the Alexandria database"}, "ground_state": {"method": "r²SCAN", "program": "dft", "energy_above_hull_meV_per_atom": 52, "band_gap_eV": 0.0, "band_gap_with_spin_orbit_eV": 0.0, "magnetic_order": "none"}, "notes_on_the_results": {"notes": ["HSE06 with spin–orbit coupling wasn't run, since so plain a metal would have no gap with it either."]}, "run_times": {"this_property": ["HSE06 single point with band energies (16 atoms, 50 k-points, bands at 9 k-points): 41 s on 16 vCPUs (AMD EPYC).", "HSE06 single point (16 atoms, 50 k-points): 23 s on 16 vCPUs (AMD EPYC).", "Together these used 17 vCPU-minutes."]}}